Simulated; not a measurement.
{"formula": "MgGeO3", "space_group": "P2_1/m", "property": "lattice thermal conductivity", "of": {"temperature_K": 300}, "method": {"name": "the phonons' Boltzmann equation with three-phonon, four-phonon and isotope scattering, and wave-like tunnelling between branches, on forces from r²SCAN+rVV10", "program": "The DFT code, phono3py 4.13 and FourPhonon 1.3, with our own scripts for the force constants", "known_error": "In our test of r²SCAN+rVV10 near 300 K on 14 crystals of layers or chains, and none of molecules, it was typically a factor of 1.4 from the measured value, and mostly too high."}, "notes": ["The conductivity is a mean over directions, for the perfect lattice as it is at 0 K, whether or not that survives to this temperature.", "The force constants were fitted to the forces in 142 randomly displaced supercells, with Born charges found by perturbation theory with r²SCAN.", "Across weak bonds the value is the least sure: in three layered crystals, other random supercells moved it by 11 to 24%, and the ratio of the best direction to the worst by up to 37%.", "The strongest bonds set the cubic forces' share, which says little of a loosely held atom.", "The carriers' medians are weighted by the heat that each mode carries, and that of the free path needn't be the product of the other two. These medians follow whichever modes still carry the heat, so more scattering can raise them.", "The carriers' speed along a direction is only its part that way, and the figures that name no direction are of the mean.", "Branches are counted from the lowest at each wavevector.", "The phonons' mesh has 945 wavevectors, and a listed mode's share of the heat is that of all its equivalent wavevectors together. The modes nearest Γ also stand for the longer waves that the mesh misses, so their shares, and those of the lowest frequencies, depend on the mesh.", "Tunnelling between branches is in the conductivity, and is left out of the shares of the heat and of the medians.", "The grains' walls are taken to scatter every phonon. The values by axis within one grain include tunnelling.", "The crystal is taken as perfectly ordered, and any mixing of its elements on one kind of site, as in a solid solution, would usually lower the conductivity, and greatly if their masses differ widely.", "An element's sites are numbered in the order in which the structure lists them.", "Wavevectors q are in the reciprocal axes of the conventional cell.", "The remaining notes are on the crystal's structure and ground state.", "The gap in r²SCAN+rVV10 is typically 20 to 30% too narrow, by our tests."], "caution": "Some of these results are doubtful; see the notes after them.", "structure": {"cell": {"a": 5.544, "b": 2.977, "c": 7.28, "beta": 99.1}, "sites": [["Mg", "2e", 0.1882, 0.25, 0.1385], ["Ge", "2e", 0.2827, 0.25, 0.6997], ["O", "2e", 0.0713, 0.25, 0.8556], ["O", "2e", 0.5788, 0.25, 0.8145], ["O", "2e", 0.7678, 0.25, 0.4361]], "relaxed_in": "r²SCAN+rVV10", "starting_structure": "a calculated one from the Alexandria database"}, "values": {"conductivity_W_per_m_K": 20, "conductivity_by_axis_W_per_m_K": {"a": 15, "b": 39, "c": 5.5}, "principal_conductivities_W_per_m_K": [5.0, 15, 39], "isotopically_pure_conductivity_W_per_m_K": 21, "conductivity_in_100_nm_grains_W_per_m_K": 13, "conductivity_by_axis_within_one_100_nm_grain_W_per_m_K": {"a": 9.9, "b": 27, "c": 4.0}, "frequency_below_which_heat_is_carried_in_100_nm_grains_cm-1": {"50%": 131, "90%": 294}, "percent_of_heat_by_the_lowest_three_branches_in_100_nm_grains": 46, "lattice_thermal_diffusivity_mm2_per_s": 8.0, "isochoric_heat_capacity_MJ_per_m3_K": 2.47, "heat_carriers": {"median_free_path_nm": 33, "median_speed_km_per_s": 3.7, "median_lifetime_ps": 7.9, "percent_of_heat_capacity_that_carries_half_the_heat": 3.7}, "heat_carriers_along_the_best_direction": {"median_speed_km_per_s": 3.5, "median_lifetime_ps": 7.1, "percent_of_heat_capacity_that_carries_half_the_heat": 3.0}, "heat_carriers_along_the_worst_direction": {"median_speed_km_per_s": 1.7, "median_lifetime_ps": 9.9, "percent_of_heat_capacity_that_carries_half_the_heat": 1.1}, "frequency_below_which_heat_is_carried_cm-1": {"50%": 107, "90%": 245}, "percent_of_heat_by_frequency_cm-1": {"0 to 50": 13, "50 to 100": 32, "100 to 150": 21, "150 to 200": 16, "200 to 250": 8, "250 to 300": 3, "300 to 350": 2, "over 350": 4}, "percent_of_heat_by_branch": {"1": 18, "2": 20, "3": 18, "4": 7, "5": 9, "6": 4, "7 to 30": 23}, "modes_that_carry_the_most_heat": [{"branch": 3, "at": "q = (0, 1/15, 0)", "equivalent_wavevectors": 2, "frequency_cm-1": 64, "speed_km_per_s": 8.2, "lifetime_ps": 38, "percent_of_heat": 2.2}, {"branch": 3, "at": "q = (0, 1/15, 1/7)", "equivalent_wavevectors": 4, "frequency_cm-1": 65, "speed_km_per_s": 7.9, "lifetime_ps": 25, "percent_of_heat": 2.1}, {"branch": 2, "at": "q = (1/9, 1/15, 0)", "equivalent_wavevectors": 4, "frequency_cm-1": 50, "speed_km_per_s": 4.9, "lifetime_ps": 46, "percent_of_heat": 1.6}, {"branch": 3, "at": "q = (1/9, 1/15, −1/7)", "equivalent_wavevectors": 4, "frequency_cm-1": 71, "speed_km_per_s": 7.4, "lifetime_ps": 19, "percent_of_heat": 1.4}, {"branch": 3, "at": "q = (1/9, 1/15, 0)", "equivalent_wavevectors": 4, "frequency_cm-1": 75, "speed_km_per_s": 7.0, "lifetime_ps": 17, "percent_of_heat": 1.2}, {"branch": 2, "at": "q = (0, 1/15, 0)", "equivalent_wavevectors": 2, "frequency_cm-1": 32, "speed_km_per_s": 4.2, "lifetime_ps": 74, "percent_of_heat": 1.1}, {"branch": 2, "at": "q = (1/9, 0, 0)", "equivalent_wavevectors": 2, "frequency_cm-1": 28, "speed_km_per_s": 4.1, "lifetime_ps": 86, "percent_of_heat": 1.1}, {"branch": 2, "at": "q = (1/9, 1/15, −1/7)", "equivalent_wavevectors": 4, "frequency_cm-1": 53, "speed_km_per_s": 4.7, "lifetime_ps": 37, "percent_of_heat": 1.1}], "heat_capacity_weighted_anharmonic_linewidth_percent_of_frequency": 1.2, "cubic_forces_at_classical_thermal_displacements_percent_of_harmonic": 15, "four_phonon_percent_of_heat_carrying_phonons_scattering": 6, "tunnelling_percent_of_conductivity": 2}, "ground_state": {"method": "r²SCAN+rVV10", "program": "dft", "energy_above_hull_meV_per_atom": 68, "magnetic_order": "none"}, "notes_on_the_results": {"notes": ["The direction of the lowest principal value lies 5° from the normal to a and b.", "The conductivity would be 8% higher without four-phonon scattering, and 13% lower in the relaxation-time approximation.", "Our own correction for the longest sound waves, which phono3py's mesh samples poorly, gives 8% of the conductivity.", "By the fitted force constants, the lowest optical mode at Γ is 89 cm⁻¹, moving the atoms mostly along b, with 65% of its kinetic energy on Ge, 25% on O (12% on O3) and 10% on Mg; and the lowest mode of the waves that double the cell, at q = (0, 0, 1/2), is 19 cm⁻¹, moving the atoms mostly along b, with 45% of its kinetic energy on Ge, 35% on O (13% on O2 and 12% on O1) and 20% on Mg. Under 40 cm⁻¹ the fit can be off by tens of cm⁻¹, and can hide a weak instability. A mode can be low because its atoms are heavy, so these shares needn't show which atom is held most loosely.", "In its harmonic spectrum, by frozen waves, a mode at Γ or on the zone's boundary is too soft, beside the calculation's noise, to be sure of its frequency or that it's real.", "The remaining notes are on the crystal's structure and ground state.", "Another structure of this formula, a measured one (COD 9003753) in space group R-3, lies 68 meV per atom below the crystal."]}, "run_times": {"this_property": ["Drawing of randomly displaced supercells: 2 s on 4 vCPUs (Intel Xeon).", "r²SCAN+rVV10 single point, 70 runs: from 5 s (50 atoms, 10 k-points) to 14 s (50 atoms, 15 k-points) on 16 vCPUs (AMD EPYC), summing to 9.3 min.", "r²SCAN+rVV10 single point, 76 runs: from 8 s (30 atoms, 2×2×2 k-mesh) to 18 s (40 atoms, 2×2×2 k-mesh) on 4 vCPUs (AMD EPYC), summing to 17 min.", "r²SCAN DFPT permittivity and Born charges with their ground state (10 atoms, 84 k-points, further k-points of its own for the field's response): 9 s on 16 vCPUs (AMD EPYC).", "phono3py and FourPhonon, phonon Boltzmann transport with three-phonon scattering and randomly sampled four-phonon processes, after a fit of force constants to given forces (10 atoms, 945 three-phonon q-points): 6.9 min on 16 vCPUs (AMD EPYC).", "Together these used 5.5 vCPU-hours."]}}